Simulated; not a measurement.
{"formula": "InCl", "space_group": "Cmcm", "property": "Seebeck coefficient against doping and temperature", "of": {"carriers": "holes"}, "method": {"name": "Boltzmann equation at a constant relaxation time, on HSE06's bands with spin–orbit coupling, as our own script fitted them to its levels and r²SCAN's", "program": "The DFT code and BoltzTraP2 26.3.1", "known_error": "In our only tests with gaps over 1 eV in r²SCAN, on three oxides and TiCoSb, whose gaps reach 2.2 eV, it fell short of all 14 measured coefficients, typically by a third."}, "notes": ["BoltzTraP2 interpolated the bands from 395 k-points that symmetry leaves distinct, and misses further points near the edges by about 1 meV.", "Each mass is that of one parabolic band with as many holes and the same conductivity or Seebeck coefficient.", "While one sign of carrier conducts, the coefficient depends on how the relaxation time changes with energy, and not on its length. The second set of values has scattering in proportion to the density of states, which in doped crystals missed measurements by more, nearly always falling short, and sometimes had the wrong sign.", "The highest power factor is sought among the dopings of 10¹⁷ to 10²¹ per cm³ that give the coefficient the carriers' own sign, and leave the Fermi level within 0.5 eV of the gap.", "Doping only moves the Fermi level in the static crystal's bands, which is crude at 10²¹ per cm³. Phonon drag and polarons are left out, and whether the crystal can be so doped or so heated isn't calculated.", "The remaining notes are on the crystal's structure and ground state.", "The gap of a halide in r²SCAN+rVV10 is typically 25 to 35% too narrow, by our tests."], "caution": "Some of these results are doubtful; see the notes after them.", "values": {"net_doping_per_cm3": [1e+18, 1e+19, 1e+20, 1e+21], "seebeck_coefficient_microvolt_per_K": {"300 K": [453, 260, 98, 13], "600 K": [540, 343, 156, 26], "900 K": [584, 386, 193, 41]}, "seebeck_coefficient_with_scattering_by_density_of_states_microvolt_per_K": {"300 K": [390, 202, 74, 2], "600 K": [494, 299, 128, 5], "900 K": [547, 350, 164, 10]}, "seebeck_coefficient_by_axis_microvolt_per_K": {"a": {"300 K": [454, 262, 99, 10], "600 K": [541, 344, 155, 22], "900 K": [582, 385, 191, 35]}, "b": {"300 K": [414, 219, 50, 5], "600 K": [485, 287, 101, 13], "900 K": [525, 329, 138, 33]}, "c": {"300 K": [456, 264, 101, 14], "600 K": [544, 347, 159, 28], "900 K": [588, 390, 196, 45]}}, "conductivity_over_relaxation_time_1e18_per_ohm_m_s": {"300 K": [0.081, 0.8, 7.5, 48], "600 K": [0.075, 0.74, 7.1, 47], "900 K": [0.07, 0.69, 6.7, 46]}, "conductivity_over_relaxation_time_by_axis_1e18_per_ohm_m_s": {"a": {"300 K": [0.087, 0.86, 8.1, 48], "600 K": [0.081, 0.8, 7.7, 47], "900 K": [0.075, 0.75, 7.2, 46]}, "b": {"300 K": [0.016, 0.15, 0.88, 1.7], "600 K": [0.01, 0.098, 0.69, 1.7], "900 K": [0.0072, 0.071, 0.56, 1.8]}, "c": {"300 K": [0.14, 1.4, 13, 93], "600 K": [0.13, 1.3, 13, 92], "900 K": [0.13, 1.3, 12, 90]}}, "undoped_seebeck_coefficient_microvolt_per_K": {"900 K": -67}, "undoped_seebeck_coefficient_with_scattering_by_density_of_states_microvolt_per_K": {"900 K": 65}, "undoped_seebeck_coefficient_by_axis_microvolt_per_K": {"a": {"900 K": -14}, "b": {"900 K": -807}, "c": {"900 K": 132}}, "undoped_conductivity_over_relaxation_time_1e18_per_ohm_m_s": {"900 K": 0.0015}, "undoped_conductivity_over_relaxation_time_by_axis_1e18_per_ohm_m_s": {"a": {"900 K": 0.0015}, "b": {"900 K": 0.00071}, "c": {"900 K": 0.0022}}, "undoped_carriers_of_each_sign_per_cm3": {"900 K": 1e+16}, "fermi_level_below_the_valence_band_top_eV": {"300 K": [-0.07, 0.0, 0.1, 0.49], "600 K": [-0.2, -0.08, 0.08, 0.49], "900 K": [-0.35, -0.16, 0.04, 0.48]}, "conductivity_mass_in_electron_masses": {"300 K": [0.35, 0.35, 0.38, 0.59], "600 K": [0.38, 0.38, 0.4, 0.6], "900 K": [0.4, 0.41, 0.42, 0.62]}, "seebeck_mass_in_electron_masses": {"300 K": [0.73, 0.74, 0.76, 0.42], "600 K": [0.72, 0.72, 0.69, 0.43], "900 K": [0.67, 0.67, 0.65, 0.46]}, "highest_power_factor_over_relaxation_time_1e10_W_per_m_K2_s": {"300 K": 7.8, "600 K": 17, "900 K": 25}, "doping_at_that_power_factor_per_cm3": {"300 K": 6e+19, "600 K": 9e+19, "900 K": 1e+20}, "seebeck_coefficient_at_that_power_factor_microvolt_per_K": {"300 K": 134, "600 K": 162, "900 K": 168}, "gap_of_these_bands_eV": 1.42}, "structure": {"cell": {"a": 4.187, "b": 12.122, "c": 4.434}, "sites": [["In", "4c", 0, 0.1075, 0.25], ["Cl", "4c", 0, 0.3395, 0.25]], "relaxed_in": "r²SCAN+rVV10", "starting_structure": "a calculated one from the Materials Project"}, "ground_state": {"method": "r²SCAN+rVV10", "program": "dft", "energy_above_hull_meV_per_atom": 7, "magnetic_order": "none"}, "notes_on_the_results": {"notes": ["The bands are r²SCAN's, corrected by a fit to HSE06's own levels at 66 k-points. Near the edges the fit misses a point that is left out of it by about 1 meV, on average.", "The bands have a gap of 1.42 eV, against a gap of 1.17 eV in r²SCAN with spin–orbit coupling.", "Within 0.3 eV of their top, the valence bands have maxima at a point near k = (0.52, 0, 0) (2 valleys). Here k is in the reciprocal axes of the conventional cell. Valleys with a barrier of under 15 meV between them count as one.", "The undoped values hang on the gap, and the coefficient above all on the assumption that electrons and holes have the same relaxation time. At 900 K the two sets disagree even in its sign, so the bands alone don't settle it. At 900 K they hold only for a perfect crystal, since a real one's defects can outnumber so few carriers. At 300 and 600 K the gap is too wide for the sums to give them.", "The values without an axis are for grains of all orientations side by side. It can conduct under 5% as well along b as it does at best, so the coefficient there is of little use, and a few carriers of the other sign can set it.", "The remaining notes are on the crystal's structure and ground state.", "The crystal's relaxation began in space group Cmc2_1 with 4 atoms in the primitive cell, and ended within 0.03 Å of the higher symmetry of space group Cmcm."]}, "run_times": {"this_property": ["r²SCAN single point, 2 runs (4 atoms): 5 s (100 k-points) and 8 s (324 k-points) on 4 vCPUs (AMD EPYC).", "r²SCAN single point with band energies, 3 runs (4 atoms, 100 k-points): from 5 s (bands at 31 k-points) to 7 s (bands at 106 k-points) on 4 vCPUs (AMD EPYC), summing to 17 s.", "r²SCAN+SOC single point with band energies, 3 runs (4 atoms, 100 k-points): from 8 s (bands at 145 k-points) to 17 s (bands at 173 k-points) on 16 vCPUs, summing to 35 s.", "r²SCAN+SOC single point with band energies, 4 runs (4 atoms, 100 k-points): from 12 s (bands at 18 k-points) to 25 s (bands at 42 k-points) on 4 vCPUs (Intel Xeon), summing to 71 s.", "Gaussian-process model of a hybrid's correction to the bands, 3 runs: 1 s each on 4 vCPUs (AMD EPYC), summing to 3 s.", "HSE06+SOC single point with band energies, 2 runs (4 atoms, 75 k-points, light settings): 56 s (bands at 28 k-points) and 63 s (bands at 20 k-points) on 16 vCPUs (Intel Xeon).", "BoltzTraP2, band interpolation and Boltzmann transport (4 atoms, 3 bands, 395 irreducible k-points): 16 s on 4 vCPUs (AMD EPYC).", "BoltzTraP2, band interpolation and search for valleys (4 atoms, 3 bands, 395 irreducible k-points): 16 s on 4 vCPUs (AMD EPYC).", "Together these used 50 vCPU-minutes."]}}